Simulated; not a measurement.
{"title": "Infrared bands before and after a step. Dissociative adsorption, on bare rutile TiO₂(110): MoO₂Cl₂ dissociates at its bond to Cl", "sort": "dissociative adsorption", "process": "Steps of this sort occur in chemical vapour and atomic layer deposition. These molecules and this surface are one of many combinations that were calculated for comparison, and need not be a working process.", "equation": "MoO₂Cl₂ → MoO₂Cl* + Cl*", "notation": "A star marks what is bound to the surface.", "surface": "bare rutile TiO₂(110)", "molecules": ["MoO₂Cl₂, dichlorodioxomolybdenum"], "series": [{"series": "on several surfaces: MoO₂Cl₂ dissociates at its bond to Cl", "what_changes": "the surface", "here": "bare rutile TiO₂(110)"}], "method": {"structures": "The slab was cut from the bulk crystal, with 3 trilayers, of which the lowest is held. Its back has split water, which stands in for the crystal below. The cell has r²SCAN+rVV10's own lattice constants. Binding on this face swings with the number of layers. On the bare slab, split water is bound about 0.1 eV (8%) more strongly than the mean for six and seven layers, and NH₃ within 2% of it. The slab's highest filled level lies in its lower half, about 0.3 eV inside the upper half's gap. A learned potential (or in a few steps a rule) proposed the step's product, and r²SCAN+rVV10 in our DFT code relaxed it and the surface before the step. Lower forms may exist. The periodic cell is 10.97 by 10.97 Å at 72°, with about 10 Å of vacuum along z. For this record each method relaxed all but the 54 held atoms again, in that same cell, by our quasi-Newton optimiser on VASP's forces, to 0.015 eV/Å unless a doubt says otherwise.", "dft": "Plane-wave PAW DFT in VASP 6.6.1, with a cutoff of 520 eV, a 2×2 mesh of k-points shifted from Γ by 0.5 and 0.5 of a step, Gaussian smearing of 0.01 eV, a dipole correction, and no spin unless a note says so. A value is r²SCAN+rVV10's unless it names another method.", "vibrations": "Each method's force constants are from central differences of its forces, at ±0.03 Å, or ±0.015 Å for an H on C, N, O, F or another H. Only the atoms whose positions are listed move: the added and the reacting groups, some other groups whose bond to H the step stretches, shortens or turns, and some of the atoms that hold them. The others are held in place, and atoms that a translation of the slab relates share their constants.", "bands": "A band gathers nearby modes with one assignment, and gives their summed intensity and their mean wavenumber, weighted by the intensities of r²SCAN+rVV10's modes. Another method's modes, and those with every moving H replaced by D, are matched by overlap, and left out where that is poor. Modes under 300 cm⁻¹ aren't given, nor the slab's own, nor most that are dark because like groups move out of phase. A band's coupling is the kinetic energy that the held neighbours would have as free masses, as a share of its own. It's stated from 4%, where the band is less sure, and the band is left out from 8%, or from 30% for a ligand's own motion. Some that are given still lie among the slab's own phonons, and would mix with them.", "assignments": "Our code makes the assignments, by each bond's share of the potential energy and the bends' kinetic energies. Shares are rough for bends, and for bonds in a ring or a bridge, so a name with a share under half is unsure too. “On” lists a group's bonded neighbours, and a dash says nothing of a bond's order. Symmetric and antisymmetric compare a bridge's bonds to like atoms, and otherwise the like bonds of the atom that is named first. A skeletal bend changes the directions of the named atom's bonds to heavy atoms. Its share is scaled down above 1100 cm⁻¹, where such motion is mostly recoil. A force constant is the Cartesian one between the bond's two atoms, along the bond, and not a valence one.", "intensities": "An intensity is the usual double-harmonic one, per mole of cells, for only the named directions of the field. The normal one is from the slope of the whole cell's dipole, so it includes the slab's screening, and is that for a field in the vacuum. The in-plane one sums both directions, from PBEsol's Born charges by perturbation theory, with no dipole correction. These are rough on so few k-points, and what their sum misses zero by is taken off the slab's own heavy atoms. "}, "known_errors": ["Against 27 measured bands of groups on oxides and nitrides, mostly as powders or films, r²SCAN+rVV10's wavenumbers (with anharmonicity for stretches of H, and otherwise harmonic) are a median 1.5% off, or 27 cm⁻¹, with 11 too high. 25 are within 6%, and the worst is 9% off. Of 24 differences of 20 cm⁻¹ or more between like bands, 19 have the right sign, and their median error is 60%. 2 more measured bands couldn't be matched with a calculated one. 1 hadn't finished, and couldn't turn the verdict. That missed our marks, which were a median of 2.5%, nine in ten within 6%, four signs in five, and differences to 50%.", "Intensities weren't checked on surfaces. In 21 measured bands of 8 small gases, r²SCAN+rVV10's are a median 18% off, and lie between 0.7 and 1.6 times the measured ones, which are themselves unsure by 10 to 20%.", "On 10 structures, letting one more shell of atoms move moved the bands above 1200 cm⁻¹ by a median of under 0.1% (at most 0.9%), and moved or split the lower ones by a median 0.7% (at most 7.4%). The former's intensities of over 10 km/mol changed by a median of under 1% (at most 87%).", "On 10 structures, a cutoff of 800 eV with finer grids (or on a metal a finer k-mesh and semicore shells) moved the bands above 1200 cm⁻¹ by a median 0.4% (at most 0.9%), and moved or split the lower ones by a median 0.2% (at most 2.1%). The former's intensities of over 10 km/mol changed by a median 3% (at most 25%).", "Wavenumbers are unscaled, and are for this one structure at rest, with its periodic images moving in phase. Overtones, Fermi resonances, line widths, temperature, other conformers and sites, and coupling to groups that are held are all left out."], "after_the_step": {"moving_atoms": "MoTi₆O₅Cl₂", "modes_given": "3 of 42", "bands": [{"assignment": "Mo–O stretch of O on Mo", "at": "O129", "modes": 1, "harmonic_per_cm": {"r²SCAN+rVV10": 1038, "rev-vdW-DF2": 1003, "PBEsol": 1018}, "normal_intensity_km_per_mol": {"r²SCAN+rVV10": 78, "rev-vdW-DF2": 68, "PBEsol": 70}, "in_plane_intensity_km_per_mol": {"PBEsol": 14}, "bond_Å": {"r²SCAN+rVV10": 1.667, "rev-vdW-DF2": 1.681, "PBEsol": 1.674}, "force_constant_eV_per_Å2": 52.2}, {"assignment": "Mo–O stretch of O on Mo and Ti", "at": "O128", "share_percent": 66, "mixed_with": "symmetric Mo–O stretch of O on Mo and two Ti (19%)", "modes": 1, "harmonic_per_cm": {"r²SCAN+rVV10": 770, "rev-vdW-DF2": 743, "PBEsol": 751}, "normal_intensity_km_per_mol": {"r²SCAN+rVV10": 64, "rev-vdW-DF2": 56, "PBEsol": 56}, "in_plane_intensity_km_per_mol": {"PBEsol": 330}, "bond_Å": {"r²SCAN+rVV10": 1.816, "rev-vdW-DF2": 1.83, "PBEsol": 1.824}, "force_constant_eV_per_Å2": 21.4}, {"assignment": "symmetric Mo–O stretch of O on Mo and two Ti", "at": "O121", "share_percent": 46, "mixed_with": "Mo–O stretch of O on Mo and Ti (33%)", "coupling_percent": 5, "modes": 1, "harmonic_per_cm": {"r²SCAN+rVV10": 662, "rev-vdW-DF2": 642, "PBEsol": 650}, "normal_intensity_km_per_mol": {"r²SCAN+rVV10": 39, "rev-vdW-DF2": 31, "PBEsol": 30}, "in_plane_intensity_km_per_mol": {"PBEsol": 570}, "bond_Å": {"r²SCAN+rVV10": 1.909, "rev-vdW-DF2": 1.918, "PBEsol": 1.906}, "force_constant_eV_per_Å2": 12.0}], "strongest_left_out_for_their_coupling": ["skeletal bend at Ti on six O", "antisymmetric Ti–O stretch of O on Mo and three Ti", "Ti–Cl stretch of Cl on Ti", "antisymmetric Mo–O stretch of O on Mo and two Ti", "skeletal bend at Mo on Cl and five O", "symmetric Ti–O stretch of O on Mo and two Ti"], "agreement": "rev-vdW-DF2's wavenumbers lie a mean 3.3% below r²SCAN+rVV10's, and it agrees on the order of 1 of 1 pair of bands 20 to 200 cm⁻¹ apart. PBEsol's wavenumbers lie a mean 2.1% below r²SCAN+rVV10's, and it agrees on the order of 1 of 1 pair of bands 20 to 200 cm⁻¹ apart.", "positions_Å": "Ti97 3.30 10.45 13.65; Ti98 5.72 12.21 13.42; Ti100 -0.55 15.70 13.88; Ti103 2.53 14.07 13.24; Ti104 5.02 15.68 13.78; Ti108 0.14 12.13 13.68; O109 3.79 12.39 13.48; O121 1.58 13.06 14.79; O122 3.73 14.54 14.82; Mo127 3.21 12.80 15.73; O128 3.14 11.00 15.52; O129 2.87 13.14 17.33; Cl130 -0.44 15.68 16.09; Cl131 5.61 12.50 16.00"}, "difference_spectrum": {"about": "r²SCAN+rVV10's harmonic spectrum of the moving groups alone, after the step less before, for a field along the normal, with Gaussian lines 20 cm⁻¹ wide at half height. These are its largest peaks above 950 cm⁻¹ that come from the bands given, each as the km/mol of one line of the same height. A band that only shifts makes a loss beside a gain, though one of the two can be too low or too weak to be listed. Gases aren't included. Nor are any groups that were held, whose intensities can change by as much or more, as an adsorbate screens or turns them.", "peaks": [{"per_cm": 1038, "gain": 78, "mostly": "Mo–O stretch of O on Mo"}]}, "notes": ["No bands were calculated before the step, where the reacting site has only bare atoms."], "run_times": ["r²SCAN+rVV10 relaxation in VASP, after a rough warm-up in PBEsol (131 atoms): 5,413 s on 32 vCPUs (AMD EPYC).", "r²SCAN+rVV10 force constants and dipole derivatives by finite differences in VASP, after a rough warm-up in PBEsol, 7 runs (131 atoms): 11,272 to 21,070 s each on 32 vCPUs (AMD EPYC, Intel Xeon).", "rev-vdW-DF2 relaxation in VASP, after a rough warm-up in PBEsol (131 atoms): 5,686 s on 32 vCPUs (AMD EPYC).", "rev-vdW-DF2 force constants and dipole derivatives by finite differences in VASP, after a rough warm-up in PBEsol, 4 runs (131 atoms): 7,270 to 16,560 s each on 32 vCPUs (AMD EPYC, Intel Xeon).", "PBEsol relaxation in VASP, after a rough warm-up in PBEsol (131 atoms): 4,259 s on 32 vCPUs (AMD EPYC).", "PBEsol force constants and dipole derivatives by finite differences in VASP, after a rough warm-up in PBEsol, 4 runs (131 atoms): 6,342 to 24,804 s each on 32 vCPUs (AMD EPYC, Intel Xeon).", "PBEsol Born charges by perturbation theory in VASP, after a rough warm-up in PBEsol (131 atoms): 8,005 s on 32 vCPUs (AMD EPYC)."]}